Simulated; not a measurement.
{"step": "SiH2(CH3)2* → SiH(CH3)2* + H*", "face": "Ni(111)", "about": "Part of a network of reactions for the thermal atomic layer deposition of Ni on itself. The slab was cut from the crystal at rev-vdW-DF2's lattice (a = 3.497 Å), and is 6.1 Å thick, with its lowest 50% of atoms held. It's a magnet in rev-vdW-DF2, with up to 0.7 μB on an atom, and the learned potentials that proposed its structures take no spin. In rev-vdW-DF2's tests of this slab with Cl, CO and an adatom, a finer k-mesh than the energies' moved an energy of adsorption by up to 0.01 eV (0.8%), a wider cell (where the site was the same) by 0.007 eV (0.4%), and more held layers by 0.01 eV (0.6%), where the percentages are of those energies' mean size. r²SCAN+rVV10 makes the clean slab a stronger magnet than rev-vdW-DF2 does (0.81 μB an atom against 0.65), and can stand apart on it: counted from CH₄ and H₂, it puts a C atom 0.48 eV higher, against at most 0.13 on the pure metals without spin.", "method": "Plane-wave PAW DFT in our DFT code. rev-vdW-DF2 made the structures and vibrations, from starts that learned potentials proposed, and r²SCAN+rVV10, optB88-vdW and RPBE are single points on those structures. optB88-vdW is close kin to rev-vdW-DF2, so their agreement shows little, and RPBE has no dispersion, so it binds large fragments too weakly. A star marks what is adsorbed. Each fragment is alone in its cell on a clean face, where a film that grows is crowded and rough. Energies are electronic, with no zero-point energy unless they say so. The slab is Ni64, with its lowest 32 atoms held, in a cell of 0.85 nm² by 25 Å, with a dipole correction. Its k-mesh is 2×2 shifted for structures and 3×3 shifted for energies, which are extrapolated from a Gaussian smearing of 0.2 eV. Each energy had a search for lower electronic states. rev-vdW-DF2's also tested for a magnet, and the other methods have spin only where it found one. Wavenumbers are with the slab held still, so by the reduced mass the stretch of a bond to one of its atoms is too low, by up to about half where that atom is much the lighter. Reactants and products are each at their lowest found, and apart, from runs that aren't among those timed here. For a metal complex that any cycle doses, a whole silane, H2, O2, O3 and N2O, that is only among the forms in which it lands from the gas. Free molecules and solids were relaxed in rev-vdW-DF2 too, in cells and meshes of their own, and each method has one cutoff for them and the slab. Atoms count as bonded within 1.22 times the sum of their covalent radii plus 0.1 Å, and hollows of different stacking aren't told apart.", "search": "The learned potential PET-MAD began 18 scans and 40 guesses with the bonds half made, and refined the lowest, which it also tried at 24 other places. Another learned potential climbed from 32 copies of the lowest tops. DFT tried 3 of the lowest paths, and a lower one may exist. Moves between sites and conformers are taken to be faster than the step. One calculator jumped between all these structures, which is the likely cause of any warning on its trajectory's energy.", "known_errors": ["Against 15 barriers of small molecules on Ru, Rh, Ir and NiAl, derived from measurements (three are those of functionals that match molecular beams, one of them RPBE), the mean absolute error was 0.41 eV (46% of the mean size) in rev-vdW-DF2, 0.50 (55%) in r²SCAN+rVV10, 0.35 (39%) in optB88-vdW and 0.16 (18%) in RPBE. On average rev-vdW-DF2 put the 7 from the gas 0.56 eV (77%) too low, the 5 splittings on the surface 0.29 eV (31%) too low and the 3 recombinations 0.28 eV (22%) too high. In rev-vdW-DF2, 29 differences between them of over 0.2 eV (0.87 on average) were 58% off, and 86% had the right sign. So rev-vdW-DF2 missed our pass mark (0.2 eV and 25%, with differences under 50% off and 85% right in sign). RPBE met it. Trends between faces are barely tested. No measured case had a halogen, a precursor or a large ligand, or was on Mo or a silicide.", "A random 162 steps were searched again on PET-MAD alone, about three times as hard and from another seed. In rev-vdW-DF2 its top was over 0.1 eV lower (about 14% of a typical barrier) in 24, and that much higher in 11. Only 10 of the lower ones were converged saddles that lead to the products, and those were at most 0.5 eV lower.", "As a test of the program alone, VASP made r²SCAN+rVV10 single points on the same structures for 1099 steps of smaller fragments without spin. Its barriers differed from our DFT code's by a mean 0.004 eV (0.6% of their mean size), and by at most 0.03."], "outcome": "In DFT a rough band between a minimum of the reactants and one of the products showed no saddle above both, so the top is the highest minimum on it.", "top_above_the_reactants_eV": {"rev-vdW-DF2": 0.0, "r²SCAN+rVV10": 0.0, "optB88-vdW": 0.0, "RPBE": 0.01, "range": "0.01 eV, of values near zero (0.00 eV without RPBE)"}, "top_above_the_free_molecule_eV": {"rev-vdW-DF2": -0.31, "r²SCAN+rVV10": -0.38, "optB88-vdW": -0.41, "RPBE": 0.23, "range": "0.64 eV, 192% of their mean size (0.10 eV without RPBE)", "signs": "differ, but only by RPBE's"}, "reaction_energy_eV": {"rev-vdW-DF2": -1.78, "r²SCAN+rVV10": -1.88, "optB88-vdW": -1.56, "RPBE": -1.24, "range": "0.64 eV, 40% of their mean size (0.32 eV without RPBE)", "signs": "agree"}, "rates": {"about": "By transition-state theory, at kT/h over the highest in free energy of the top and the two sides, with no tunnelling, diffusion or count of equivalent paths. Where two fragments meet, a constant is per site, and is to be multiplied by both coverages. The adsorbate's atoms vibrate harmonically on a rigid slab, with imaginary modes and those under 50 cm⁻¹ raised to that, which understates the entropy of what is loosely bound.", "°C": [200, 300, 400], "forward": {"rev-vdW-DF2_zero_point_change_to_the_top_eV": 0.0, "rev-vdW-DF2_prefactor_over_the_top_at_300_°C_per_s": "1.2e+13", "log10_rate_constant_per_s": {"rev-vdW-DF2": [13.0, 13.1, 13.1], "r²SCAN+rVV10": [13.0, 13.1, 13.1], "optB88-vdW": [13.0, 13.1, 13.1], "RPBE": [12.9, 13.0, 13.1], "range": [0.1, 0.1, 0.0], "range_without_RPBE": [0.0, 0.0, 0.0]}}, "backward": {"rev-vdW-DF2_zero_point_change_to_the_top_eV": 0.07, "rev-vdW-DF2_prefactor_over_the_top_at_300_°C_per_s": "6.4e+14", "log10_rate_constant_per_s": {"rev-vdW-DF2": [-5.0, -1.5, 1.0], "r²SCAN+rVV10": [-6.1, -2.4, 0.3], "optB88-vdW": [-2.7, 0.5, 2.7], "RPBE": [0.7, 3.2, 5.0], "range": [6.8, 5.6, 4.7], "range_without_RPBE": [3.4, 2.9, 2.4]}}, "from_the_gas": {"about": "Of an ideal gas that is trapped at every collision, and then either leaves or takes this step, on 15 sites a nm².", "collisions_per_site_and_s_at_10_Pa": [10000.0, 9500.0, 8700.0], "log10_chance_per_collision": {"rev-vdW-DF2": [-0.1, -0.1, -0.2], "r²SCAN+rVV10": [0.0, 0.0, -0.1], "optB88-vdW": [0.0, 0.0, 0.0], "RPBE": [-4.8, -4.1, -3.6], "range": [4.8, 4.1, 3.6], "range_without_RPBE": [0.1, 0.1, 0.2]}}}, "in_rev-vdW-DF2": {"apart": {"SiH2(CH3)2*": "no bond to the slab", "SiH(CH3)2*": "Si to 2 Ni; H to 1 Ni", "H*": "H to 3 Ni"}, "along_the_path": {"before": {"eV_against_the_top_on_the_structures_mesh": 0.0, "parting_Si5–H7_Å": 1.5, "bonded": "no bond to the slab"}, "top": {"eV_against_the_top_on_the_structures_mesh": 0.0, "parting_Si5–H7_Å": 1.5, "bonded": "no bond to the slab"}, "after": {"eV_against_the_top_on_the_structures_mesh": -1.45, "parting_Si5–H7_Å": 3.49, "bonded": "Si to 3 Ni; H to 1 Ni; H to 3 Ni"}}, "at_the_top": {"bonds_to_the_slab_Å": "none, and the nearest contact is 2.45 Å", "own_bonds_Å": {"C1–Si5": 1.88, "Si5–H6": 1.5, "Si5–H7": 1.5, "Si5–C8": 1.88}, "bader_charge_e": -0.03, "bader_charges_e": {"C1": -0.71, "Si5": 2.71, "C8": -0.71}, "work_function_eV": {"clean": 5.33, "with_it": 5.28}, "moment_of_the_cell_μB": {"clean": 41.45, "with_it": 41.39}, "largest_move_of_a_slab_atom_Å": 0.01, "wavenumbers_cm-1": "24 32 46 48 60 65 162 174 201 453 566 618 641 705 824 850 860 880 933 1216 1223 1379 1384 1392 1405 2134 2139 2858 2859 2972 2973 3016 3017", "structure_Å": "C1 0.00 0.00 3.40; H2 0.02 -0.51 2.42; H3 0.02 1.09 3.21; H4 0.93 -0.27 3.93; Si5 -1.54 -0.52 4.34; H6 -1.55 0.12 5.69; H7 -1.54 -2.00 4.53; C8 -3.09 -0.01 3.40; H9 -3.11 1.08 3.21; H10 -4.01 -0.29 3.92; H11 -3.11 -0.52 2.41"}}, "notes": ["SiH2(CH3)2* is taken as it lands from the gas, with no full bond from its Si to the slab. A form with one may be much lower, and may be the one in which it lands on another face.", "In RPBE the reactant lies above the free molecule at this structure, so that method's rates here mean little."], "doubts": ["Some of these results are doubtful; see the notes after them."], "notes_on_the_results": {"doubts": ["On PET-MAD the molecule broke as it landed in 83 of 112 tries, so it probably also has a faster way to split than this one."]}, "run_times": ["a search for a fragment's poses with the learned potential PET-MAD (75 atoms): 599 s on 16 vCPUs (AMD EPYC).", "a search for a step's saddles with the learned potential PET-MAD (75 atoms): 1,161 s on 16 vCPUs (Intel Xeon).", "rev-vdW-DF2 search for a saddle and its ends in our DFT code, with the learned potential PET-MAD choosing the steps (75 atoms): 5,107 s on 16 vCPUs (Intel Xeon).", "rev-vdW-DF2 relaxation of a slab in our DFT code (64 atoms): 78 s on 16 vCPUs (AMD EPYC).", "rev-vdW-DF2 single point on a slab in our DFT code, with a search for lower electronic states, 3 runs (64 to 75 atoms): 123 to 446 s each on 16 vCPUs (AMD EPYC, Intel Xeon).", "r²SCAN+rVV10 single point on a slab in our DFT code, with a search for lower electronic states, 2 runs (64 to 75 atoms): 394 to 859 s each on 16 vCPUs (AMD EPYC).", "optB88-vdW single point on a slab in our DFT code, with a search for lower electronic states, 2 runs (64 to 75 atoms): 249 to 463 s each on 16 vCPUs (Intel Xeon).", "RPBE single point on a slab in our DFT code, with a search for lower electronic states, 2 runs (64 to 75 atoms): 187 to 200 s each on 16 vCPUs (AMD EPYC, Intel Xeon).", "searches for saddles and their ends with a learned potential, and not DFT (75 atoms): 30 s on one shared H100.", "rev-vdW-DF2 force constants of an adsorbate by finite differences in our DFT code, 2 runs (75 atoms): 710 to 1,290 s each on 16 vCPUs (AMD EPYC)."]}